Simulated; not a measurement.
{"formula": "Y6RuCl10", "space_group": "P-1", "property": "electric field gradients and quadrupole couplings", "method": {"name": "r²SCAN+rVV10", "program": "dft", "known_error": "In our tests on 74 crystals, none a known magnet or with a U, 83 quadrupole couplings lay typically 10% from the measured ones, but small ones can be far off, and in four salts with nearly degenerate d orbitals Fe's Mössbauer splittings were mostly 1.6 to 3 times too large."}, "notes": ["The gradients are for atoms at rest. Vzz is the tensor's principal value of largest size. A coupling is the size of eQVzz/h, for the isotope's tabulated quadrupole moment Q (Stone, IAEA, INDC(NDS)-0833, 2021). A site's number counts its element's sites in the structure's order.", "The gradients are those of the magnetic state, whose order, uneven filling of the orbitals or slight distortion can give a site a gradient or an asymmetry that the structure's symmetry forbids. Where it makes a site's atoms differ, the largest is given. An NQR line leaves out the hyperfine field of that order, which would split it.", "The remaining notes are on the crystal's structure and ground state.", "r²SCAN+rVV10 can choose the wrong magnetic order, or give one to a crystal that really has none."], "caution": "Some of these results are doubtful; see the notes after them.", "values": {"sites": {"Y1": {"Vzz_1e21_V_per_m2": -5.34, "asymmetry": 0.47}, "Y2": {"Vzz_1e21_V_per_m2": -6.15, "asymmetry": 0.72}, "Y3": {"Vzz_1e21_V_per_m2": -8.55, "asymmetry": 0.46}, "Ru": {"Vzz_1e21_V_per_m2": -22.2, "asymmetry": 0.15, "isotope": "101Ru", "quadrupole_coupling_size_MHz": 247, "highest_NQR_line_MHz": 73.7}, "Cl1": {"Vzz_1e21_V_per_m2": -5.21, "asymmetry": 0.78, "Vzz_axis": "at 86° to its shortest bond (to Y)", "isotope": "35Cl", "quadrupole_coupling_size_MHz": 10.3, "highest_NQR_line_MHz": 5.64}, "Cl2": {"Vzz_1e21_V_per_m2": -1.76, "asymmetry": 0.55, "Vzz_axis": "at 50° to its shortest bond (to Y)", "isotope": "35Cl", "quadrupole_coupling_size_MHz": 3.47, "highest_NQR_line_MHz": 1.82}, "Cl3": {"Vzz_1e21_V_per_m2": -5.04, "asymmetry": 0.77, "Vzz_axis": "at 86° to its shortest bond (to Y)", "isotope": "35Cl", "quadrupole_coupling_size_MHz": 9.95, "highest_NQR_line_MHz": 5.44}, "Cl4": {"Vzz_1e21_V_per_m2": -2.74, "asymmetry": 0.62, "Vzz_axis": "at 88° to its shortest bond (to Y)", "isotope": "35Cl", "quadrupole_coupling_size_MHz": 5.41, "highest_NQR_line_MHz": 2.87}, "Cl5": {"Vzz_1e21_V_per_m2": -2.45, "asymmetry": 0.91, "Vzz_axis": "at 88° to its shortest bond (to Y)", "isotope": "35Cl", "quadrupole_coupling_size_MHz": 4.84, "highest_NQR_line_MHz": 2.74}}}, "structure": {"cell": {"a": 7.05, "b": 8.691, "c": 8.671, "alpha": 109.95, "beta": 97.19, "gamma": 107.37}, "sites": [["Y", "2i", 0.0205, 0.6864, 0.8936], ["Y", "2i", 0.1343, 0.0496, 0.7498], ["Y", "2i", 0.3884, 0.1551, 0.2013], ["Ru", "1a", 0, 0, 0], ["Cl", "2i", 0.0956, 0.373, 0.8323], ["Cl", "2i", 0.1919, 0.7306, 0.6343], ["Cl", "2i", 0.2572, 0.0804, 0.4606], ["Cl", "2i", 0.3738, 0.4743, 0.2863], ["Cl", "2i", 0.4464, 0.8221, 0.0793]], "relaxed_in": "r²SCAN+rVV10", "starting_structure": "a guess, made by putting other elements into another crystal's structure, and relaxing or resizing it with learned potentials"}, "ground_state": {"method": "r²SCAN+rVV10", "program": "dft", "energy_above_hull_meV_per_atom": 23, "magnetic_order": "antiferromagnetic"}, "notes_on_the_results": {"notes": ["By Löwdin's projections, Cl1's p orbital along the axis of Vzz holds 1.89 electrons, and the two across it 1.80 each on average; Cl3's p orbital along the axis of Vzz holds 1.88 electrons, and the two across it 1.80 each on average; Cl4's p orbital along the axis of Vzz holds 1.87 electrons, and the two across it 1.81 each on average. These counts move charge from anions to cations, so they compare only between sites with like neighbours, and to about 0.03 electron. In our tests an imbalance of under 0.2 electron followed the gradient poorly.", "Where the asymmetry is near 1, Vzz's sign and axis say little.", "The remaining notes are on the crystal's structure and ground state.", "In r²SCAN+rVV10, a gap as narrow as this crystal's is often half the real one, or less."]}, "run_times": {"this_property": ["r²SCAN+rVV10 single point with electric field gradients (34 atoms, 60 k-points, spin-polarised): 4.7 min on 16 vCPUs (Intel Xeon).", "r²SCAN+rVV10 single point (34 atoms, 60 k-points, spin-polarised): 4.7 min on 16 vCPUs (Intel Xeon).", "Together these used 2.5 vCPU-hours."]}}